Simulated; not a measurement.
{"formula": "YHfPt4Ga2", "space_group": "P-6m2", "property": "relaxed structure and formation energy", "method": {"name": "r²SCAN", "program": "our DFT code", "known_error": "On alloys and other crystals with few anions or none in our tests, it missed measured formation enthalpies by 0.05 eV per atom and volumes by 1.5% on average. Its competing phases and elements may have used any of our builds. Put on one zero, their energies agreed within 0.13 meV per atom in nine of ten, but about one magnetic run in fifty ended in another state."}, "notes": ["A learned potential took the relaxation's first steps, and DFT finished it. No distortion of lower symmetry was looked for, except any that an order of spins or orbitals brings, so the crystal may be unstable against one.", "The values with spin–orbit coupling rest on a further run, with no atom moved. All the others leave it out. In our tests on six compounds, our DFT code and VASP differed by 0.01 eV per atom on average in the coupling's effect on the formation energy.", "The hull is built from a list of measured and predicted phases of these elements, in the same method. Most of those were relaxed by a learned potential and then loosely by DFT, which in a few left the potential's cell as it was.", "In our tests the cohesive energies of 22 transition metals missed by 0.4 eV per atom on average, and a compound carries its elements' errors in proportion.", "The states at the Fermi level are averaged over about 0.1 eV.", "A label such as Pt1 counts that element's sites, in the structure's order.", "The formation energy is relative to hcp Y (ferromagnetic in r²SCAN, unlike the real metal; the moments lower that metal by about 40 meV per Y atom), hcp Hf, fcc Pt and α-Ga.", "Our list of phases has no other structure of this formula, so none was compared."], "structure": {"cell": {"a": 4.303, "c": 8.912}, "sites": [["Y", "1a", 0, 0, 0], ["Hf", "1d", "1/3", "2/3", 0.5], ["Pt", "2g", 0, 0, 0.3468], ["Pt", "2h", "1/3", "2/3", 0.1768], ["Ga", "2i", "2/3", "1/3", 0.2495]], "relaxed_in": "r²SCAN", "before_relaxation": {"source": "a calculated one from the Open Quantum Materials Database", "space_group": "P-6m2", "cell": {"a": 4.341, "c": 8.948}, "sites": [["Y", "1a", 0, 0, 0], ["Hf", "1d", "1/3", "2/3", 0.5], ["Pt", "2g", 0, 0, 0.3474], ["Pt", "2h", "1/3", "2/3", 0.1747], ["Ga", "2i", "2/3", "1/3", 0.2507]]}}, "values": {"formation_energy_eV_per_atom": -1.096, "energy_above_hull_meV_per_atom": 26, "cohesive_energy_eV_per_atom": 5.96, "band_gap_eV": 0.0, "states_at_fermi_level_per_eV_per_atom": 0.43, "unenhanced_sommerfeld_coefficient_mJ_per_K2_per_mol_of_atoms": 1.02, "density_g_per_cm3": 13.79, "volume_Å3_per_atom": 17.87, "magnetic_order": "none", "formation_energy_with_spin_orbit_eV_per_atom": -1.075, "band_gap_with_spin_orbit_eV": 0.0, "states_at_fermi_level_with_spin_orbit_per_eV_per_atom": 0.43, "dimensions_of_bonding": 3, "is_polar": false, "nearest_neighbours_Å": {"Pt–Ga": 2.57, "Hf–Pt": 2.84, "Y–Pt": 2.94}, "neighbours": {"Y": "8 Pt (6 at 2.94 and 2 at 3.09 Å) and 6 Ga at 3.33 Å", "Hf": "8 Pt (6 at 2.84 and 2 at 2.88 Å) and 6 Ga at 3.34 Å", "Pt1": "3 Ga at 2.63 Å, 4 Pt (1 at 2.73 and 3 at 2.91 Å), 3 Hf at 2.84 Å and 1 Y at 3.09 Å", "Pt2": "3 Ga at 2.57 Å, 1 Hf at 2.88 Å, 4 Pt (3 at 2.91 and 1 at 3.15 Å) and 3 Y at 2.94 Å", "Ga": "6 Pt (3 at 2.57 and 3 at 2.63 Å), 3 Y at 3.33 Å and 3 Hf at 3.34 Å"}, "lowest_mixture_of_other_formulas": [{"formula": "Y4Pt7Ga6", "space_group": "Im-3m", "share_of_atoms": 0.425, "formation_energy_eV_per_atom": -1.127, "structure_is_from": "our own calculations"}, {"formula": "Pt2HfGa", "space_group": "P6_3/mmc", "share_of_atoms": 0.3, "formation_energy_eV_per_atom": -1.076, "structure_is_from": "Alexandria"}, {"formula": "HfPt3", "space_group": "P6_3/mmc", "share_of_atoms": 0.2, "formation_energy_eV_per_atom": -1.15, "structure_is_from": "the Materials Project"}, {"formula": "YPtGa", "space_group": "Pnma", "share_of_atoms": 0.075, "formation_energy_eV_per_atom": -1.203, "structure_is_from": "the Materials Project"}], "energy_above_that_mixture_meV_per_atom": 26}, "notes_on_the_results": {"notes": ["No lower state came from starting with parallel spins."]}, "run_times": {"relaxation_and_ground_state": ["The learned potential PET-MAD, first guess at the structure, which DFT may not use (8 atoms): 11 s on 4 vCPUs (AMD EPYC).", "Our DFT code, r²SCAN single point, 5 runs (8 atoms): from 12 s (81 k-points, spin-polarised) to 21 s (864 k-points) on 4 vCPUs (AMD EPYC), summing to 80 s.", "Our DFT code, r²SCAN relaxation (8 atoms, 405 k-points, 5 steps): 21 s on 4 vCPUs (AMD EPYC).", "Our DFT code, r²SCAN single point with band energies (8 atoms, 405 k-points, bands at 147 k-points): 29 s on 4 vCPUs (AMD EPYC).", "Our DFT code, r²SCAN single point with density of states (8 atoms, 196 k-points, 1,568-point k-mesh for the density of states): 21 s on 4 vCPUs (AMD EPYC).", "Our DFT code, r²SCAN+SOC single point with density of states (8 atoms, 196 k-points, 1,568-point k-mesh for the density of states): 30 s on 16 vCPUs (AMD EPYC).", "Together these used 19 vCPU-minutes."]}}